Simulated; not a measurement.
{"formula": "Sr2AgN", "space_group": "R3m", "property": "relaxed structure and formation energy", "method": {"name": "r²SCAN+rVV10", "program": "dft"}, "notes": ["A learned potential took the relaxation's first steps, and DFT finished it. No distortion of lower symmetry was looked for, except any that an order of spins or orbitals brings, so the crystal may be unstable against one.", "The hull is built from a list of measured and predicted phases of these elements, in the same method. Most of those were relaxed by a learned potential and then loosely by DFT, which in a few left the potential's cell as it was.", "In our tests the cohesive energies of 22 transition metals missed by 0.4 eV per atom on average, and a compound carries its elements' errors in proportion.", "A label such as Sr1 counts that element's sites, in the structure's order.", "The formation energy is relative to fcc Sr (ferromagnetic in r²SCAN+rVV10, unlike the real metal; the moments lower that metal by about 8 meV per Sr atom), fcc Ag and N₂ molecules."], "caution": "Some of these results are doubtful; see the notes after them.", "values": {"formation_energy_eV_per_atom": -0.501, "energy_above_hull_meV_per_atom": 64, "cohesive_energy_eV_per_atom": 3.46, "band_gap_eV": 0.27, "gap_is_direct": false, "least_direct_gap_eV": 0.94, "density_g_per_cm3": 5.07, "volume_Å3_per_atom": 24.34, "magnetic_order": "none", "dimensions_of_bonding": 3, "is_polar": true, "nearest_neighbours_Å": {"Sr–N": 2.59, "Sr–Ag": 3.31}, "neighbours": {"Sr1": "3 N at 2.60 Å and 3 Ag at 3.32 Å", "Sr2": "3 N at 2.59 Å and 3 Ag at 3.31 Å", "Ag": "6 Sr (3 at 3.31 and 3 at 3.32 Å)", "N": "6 Sr (3 at 2.59 and 3 at 2.60 Å) [NSr₆ octahedron, angles 85 to 95°]"}, "shortest_distances_of_other_pairs_Å": {"Sr–Sr": 3.51, "Ag–Ag": 3.83}, "lowest_mixture_of_other_formulas": [{"formula": "Sr2N", "space_group": "R-3m", "share_of_atoms": 0.516, "formation_energy_eV_per_atom": -0.724, "structure_is_from": "the Materials Project"}, {"formula": "Sr6Ag16N", "space_group": "Im-3m", "share_of_atoms": 0.359, "formation_energy_eV_per_atom": -0.277, "structure_is_by_analogy": true}, {"formula": "SrN", "space_group": "C2/m", "share_of_atoms": 0.125, "formation_energy_eV_per_atom": -0.737, "structure_is_from": "the Materials Project"}], "energy_above_that_mixture_meV_per_atom": 64}, "structure": {"cell": {"a": 3.831, "c": 22.981}, "sites": [["Sr", "3a", 0, 0, 0], ["Sr", "3a", 0, 0, 0.215], ["Ag", "3a", 0, 0, 0.441], ["N", "3a", 0, 0, 0.6069]], "relaxed_in": "r²SCAN+rVV10", "before_relaxation": {"source": "a calculated one from the Alexandria database", "space_group": "R3m", "cell": {"a": 3.88, "c": 23.507}, "sites": [["Sr", "3a", 0, 0, 0], ["Sr", "3a", 0, 0, 0.2167], ["Ag", "3a", 0, 0, 0.4416], ["N", "3a", 0, 0, 0.6078]]}}, "notes_on_the_results": {"notes": ["With a gap as narrow as this crystal's, r²SCAN+rVV10 can put the wrong valley lowest, as it does in Ge.", "Through its 3 N, each Sr shares edges with 3 Sr, and corners with 9 Sr (Sr–N–Sr 95 to 180°). That count leaves out Ag.", "Another structure of this formula, one built by analogy in space group Cmcm, lies 50 meV per atom below the crystal. That structure has a formation energy of −0.551 eV per atom and 23.7 Å³ per atom, and is listed with 8 atoms in its primitive cell. On its own mesh of k-points, that structure's gap is zero in r²SCAN+rVV10.", "No moments survive from a start with parallel spins.", "The band gap is indirect, from a point near k = (0.31, 0.36, 0.49) to the zone-boundary point k = (0, 0, 1.5). The least direct gap lies at the zone-boundary point k = (0, 0.5, 1). Here k is in the reciprocal axes of the conventional cell.", "In r²SCAN+rVV10, a gap as narrow as this crystal's is often half the real one, or less."], "on_the_method": {"known_error": "On compounds with a large volume per atom in our tests, it missed measured formation enthalpies by 0.06 eV per atom and volumes by 1.7% on average. Its competing phases and elements may have used any of our builds. Put on one zero, their energies agreed within 0.13 meV per atom in nine of ten, but about one magnetic run in fifty ended in another state."}}, "run_times": {"relaxation_and_ground_state": ["The learned potential PET-MAD, first guess at the structure, which DFT may not use (4 atoms): 15 s on 4 vCPUs (AMD EPYC).", "r²SCAN+rVV10 single point, 4 runs (4 atoms): from 10 s (196 k-points, light settings) to 15 s (100 k-points, spin-polarised) on 4 vCPUs (Intel Xeon), summing to 50 s.", "r²SCAN+rVV10 relaxation (4 atoms, 242 k-points, 5 steps): 12 s on 4 vCPUs (Intel Xeon).", "r²SCAN+rVV10 single point with band energies, 3 runs (4 atoms, 256 k-points): from 9 s (bands at 16 k-points) to 14 s (bands at 155 k-points) on 4 vCPUs (Intel Xeon), summing to 32 s.", "Together these used 7.3 vCPU-minutes."]}}